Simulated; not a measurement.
{"formula": "Sr3Fe2RhO9", "space_group": "P-3m1", "property": "relaxed structure and formation energy", "method": {"name": "r²SCAN+U (U = 2.5 eV on Fe)", "program": "dft", "known_error": "On oxides and halides with a U in our tests, it missed measured formation enthalpies by 0.03 eV per atom and volumes by 1% on average. Its competing phases and elements may have used any of our builds. Put on one zero, their energies agreed within 0.13 meV per atom in nine of ten, but about one magnetic run in fifty ended in another state."}, "notes": ["A learned potential took the relaxation's first steps, and DFT finished it. No distortion of lower symmetry was looked for, except any that an order of spins or orbitals brings, so the crystal may be unstable against one.", "The hull is built from a list of measured and predicted phases of these elements, in the same method. Most of those were relaxed by a learned potential and then loosely by DFT, which in a few left the potential's cell as it was.", "The energies of the metals with a U, and of O₂, F₂ and Cl₂, each have a shift that is fitted to measured formation enthalpies.", "A label such as Sr1 counts that element's sites, in the structure's order.", "The formation energy is relative to fcc Sr (ferromagnetic in r²SCAN, unlike the real metal; the moments lower that metal by about 8 meV per Sr atom), Fe's fitted energy, fcc Rh and O₂'s fitted energy.", "Our list of phases has no other structure of this formula, so none was compared.", "Its gap is called direct or indirect in the zone of the magnetic cell, which is twice as large as the crystal's primitive cell and folds its bands.", "The calculation leaves out spin–orbit coupling, which is strong on Rh, and can change or remove the moments, and with them the order and any gap.", "r²SCAN+U can choose the wrong magnetic order, or give one to a crystal that really has none."], "caution": "Some of these results are doubtful; see the notes after them.", "structure": {"cell": {"a": 5.558, "c": 6.814}, "sites": [["Sr", "1a", 0, 0, 0], ["Sr", "2d", "1/3", "2/3", 0.3305], ["Fe", "2d", "1/3", "2/3", 0.8491], ["Rh", "1b", 0, 0, 0.5], ["O", "3e", 0.5, 0, 0], ["O", "6i", 0.1639, 0.8361, 0.6618]], "relaxed_in": "r²SCAN+U (U = 2.5 eV on Fe)", "before_relaxation": {"source": "a calculated one from the Alexandria database", "space_group": "P-3m1", "cell": {"a": 5.59, "c": 6.884}, "sites": [["Sr", "1a", 0, 0, 0], ["Sr", "2d", "1/3", "2/3", 0.3292], ["Fe", "2d", "1/3", "2/3", 0.8397], ["Rh", "1b", 0, 0, 0.5], ["O", "3e", 0.5, 0, 0], ["O", "6i", 0.1665, 0.8335, 0.6652]]}}, "values": {"formation_energy_eV_per_atom": -2.139, "energy_above_hull_meV_per_atom": 13, "band_gap_eV": 0.2, "gap_is_direct": true, "least_direct_gap_eV": 0.2, "density_g_per_cm3": 5.66, "volume_Å3_per_atom": 12.15, "magnetic_order": "antiferromagnetic", "kind_of_order_is_decided_in_this_method": true, "net_moment_μB_per_formula_unit": 0.0, "dimensions_of_bonding": 3, "is_polar": false, "nearest_neighbours_Å": {"Fe–O": 1.91, "Rh–O": 1.92, "Sr–O": 2.77}, "neighbours": {"Sr1": "12 O (6 at 2.78 and 6 at 2.79 Å) [SrO₁₂ cuboctahedron]", "Sr2": "12 O (3 at 2.77, 6 at 2.78 and 3 at 2.79 Å) [SrO₁₂ cuboctahedron]", "Fe": "6 O (3 at 1.91 and 3 at 2.07 Å) [FeO₆ octahedron, angles 86 to 94°]", "Rh": "6 O at 1.92 Å [RhO₆ octahedron]", "O1": "2 Fe at 1.91 Å (180° apart) and 4 Sr (2 at 2.77 and 2 at 2.78 Å)", "O2": "1 Rh at 1.92 Å, 1 Fe at 2.07 Å (Rh–O–Fe 177°) and 4 Sr (2 at 2.78 and 2 at 2.79 Å)"}, "shortest_distances_of_other_pairs_Å": {"Sr–Fe": 3.28, "Sr–Rh": 3.41, "Fe–Fe": 3.81, "Sr–Sr": 3.92, "Fe–Rh": 3.99}, "lowest_mixture_of_other_formulas": [{"formula": "Sr2FeRhO6", "space_group": "Fm-3m", "share_of_atoms": 0.667, "formation_energy_eV_per_atom": -2.11, "structure_is_from": "Alexandria"}, {"formula": "SrFeO3", "space_group": "Pm-3m", "share_of_atoms": 0.333, "formation_energy_eV_per_atom": -2.236, "structure_is_from": "the Materials Project"}], "energy_above_that_mixture_meV_per_atom": 13}, "notes_on_the_results": {"notes": ["Through its 12 O, Sr1 shares faces with 6 Sr, 6 Fe and 2 Rh, and corners with 12 Sr. Through its 12 O, Sr2 shares faces with 6 Sr, 5 Fe and 3 Rh, and corners with 12 Sr. Through its 6 O, Fe shares faces with 8 Sr, and corners with 3 Fe (Fe–O–Fe 180°) and 3 Rh. Through its 6 O, Rh shares faces with 8 Sr, and corners with 6 Fe.", "The relaxed crystal is itself among the listed phases, one from Alexandria.", "Against the structure on which the magnetic orders were first compared, the lowest one's relaxation shifts atoms by up to 0.07 Å.", "Occupations of the d shells' natural orbitals, out of 1 for each spin, with U = 2.5 eV on Fe: Fe, majority 1.00 × 2, 0.99, 0.97 × 2 and minority 0.27 × 2, 0.12 × 3.", "The electrons with a U may settle in several states, and this is the lowest that a search found in this cell.", "The crystal has moments on Rh, which has no U, and in our tests on such compounds so narrow a gap in r²SCAN+U was typically a seventh of HSE06's."]}, "run_times": {"relaxation_and_ground_state": ["The learned potential PET-OMat, first guess at the structure, which DFT may not use (15 atoms): 11 s on 4 vCPUs (AMD EPYC).", "r²SCAN+U single point (15 atoms, 4×4×4 k-mesh, spin-polarised): 15 s on 4 vCPUs (AMD EPYC).", "r²SCAN+U search for the lowest filling of the orbitals, 2 runs (spin-polarised, light settings): 15 s (30 atoms, 9 k-points) and 16 s (15 atoms, 18 k-points) on 4 vCPUs (AMD EPYC).", "r²SCAN+U single point, 8 runs: from 11 s (15 atoms, 4×4×4 k-mesh, spin-polarised) to 20 s (15 atoms, 144 k-points, spin-polarised, light settings) on 4 vCPUs (AMD EPYC), summing to 2.0 min.", "r²SCAN+U single point, 12 runs (spin-polarised): from 10 s (30 atoms, 72 k-points, light settings) to 83 s (60 atoms, 96 k-points, light settings) on 16 vCPUs (AMD EPYC), summing to 4.2 min.", "r²SCAN+U relaxation, 3 runs (spin-polarised): from 20 s (15 atoms, 288 k-points, 6 steps) to 41 s (30 atoms, 144 k-points, 8 steps) on 16 vCPUs (AMD EPYC), summing to 1.7 min.", "r²SCAN+U single point with band energies, 2 runs (30 atoms, 144 k-points, spin-polarised): 16 s (bands at 4 k-points) and 46 s (bands at 57 k-points) on 16 vCPUs (AMD EPYC).", "Together these used 2.0 vCPU-hours."]}}